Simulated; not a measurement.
{"formula": "Au6In5", "space_group": "Cmmm", "property": "plasma frequency and Fermi velocity", "method": {"name": "r²SCAN", "program": "The DFT code and BoltzTraP2 26.3.1", "known_error": "In our tests on 28 metals, its plasma frequencies missed the measured ones by 13% in the median and were mostly too high, most of all in the magnets Fe and FeSn, at 1.7 and 2.6 times the measured."}, "notes": ["BoltzTraP2 interpolated the bands from 2793 irreducible k-points. The sums over the Fermi surface are at 300 K, without spin–orbit coupling. The plasma frequency is Drude's, unscreened. All electrons are taken to have one mean free path λ, which isn't calculated. Correlations that make electrons heavier are left out."], "structure": {"cell": {"a": 4.246, "b": 29.947, "c": 3.678}, "sites": [["Au", "4i", 0, 0.0445, 0], ["Au", "4i", 0, 0.3938, 0], ["Au", "4j", 0, 0.2165, 0.5], ["In", "2c", 0.5, 0, 0.5], ["In", "4i", 0, 0.3012, 0], ["In", "4j", 0, 0.1222, 0.5]], "relaxed_in": "r²SCAN", "starting_structure": "a calculated one from the Alexandria database"}, "values": {"plasma_frequency_eV": 6.22, "rms_fermi_velocity_1e5_m_per_s": 9.71, "resistivity_times_mean_free_path_1e-16_ohm_m2": 13.0, "lowest_plasma_frequency_eV": 5.29, "highest_plasma_frequency_eV": 6.96, "resistivity_times_mean_free_path_along_best_axis_1e-16_ohm_m2": 10.7, "resistivity_times_mean_free_path_along_worst_axis_1e-16_ohm_m2": 17.6}, "ground_state": {"method": "r²SCAN", "program": "dft", "energy_above_hull_meV_per_atom": 45, "magnetic_order": "none"}, "notes_on_the_results": {"notes": ["The plasma frequency is 6.96 eV along a, 6.31 along c and 5.29 along b, with a root mean square of 6.22. On their own k-mesh, these sums have 0.33 states per eV and atom at the Fermi level.", "The resistivity times λ is 10.7 × 10⁻¹⁶ Ω m² along a, 12.4 along c and 17.6 along b, with a harmonic mean of 13.0."]}, "run_times": {"this_property": ["r²SCAN single point with band energies, 12 runs (11 atoms, 192 k-points): from 11 s (bands at 74 k-points) to 48 s (bands at 931 k-points) on 16 vCPUs (AMD EPYC), summing to 6.5 min.", "BoltzTraP2, band interpolation and Boltzmann transport, 5 runs (11 atoms, 11 bands): from 10 s (74 irreducible k-points) to 74 s (2,793 irreducible k-points) on 4 vCPUs (AMD EPYC), summing to 2.2 min.", "Together these used 1.9 vCPU-hours."]}}